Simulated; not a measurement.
{"material": "amorphous Hf₀.₇Sr₀.₃O₁.₇ on 4H-SiC", "family": "amorphous insulators on GaN and silicon carbide", "design": {"channel": "4H-SiC", "host": "Hf", "guest": "Sr", "share": 0.3, "nitrogen": 0}, "what": "one periodic stack of amorphous Hf₀.₇Sr₀.₃O₁.₇ and 4H-SiC(0001), with two interfaces", "formula": "Hf24Sr10C120H24O70Si120", "method": "Quenched from the melt with the learned potential PET-MAD, and partly relaxed in r²SCAN with the channel's inner planes held. The barriers use this stack's line-up, HSE06 edges for the channel, and dielectric-dependent PBE0 edges for the vibrating glass. The channel is two mirrored halves, whose backs are capped with hydrogen and face each other across a gap.", "check_against_measurements": {"summary": "Barriers for holes were compared with 18 photoemission values from three groups, mostly of simple oxides on GaN. A change of insulator within one group's values was 0.63 eV off, against 1.03 eV for predicting no change, but among the metal oxides alone it was hardly better than predicting no change. Barriers for electrons failed the same check (1.6 eV off, no better than no change), and oxynitrides, the interface's own dipole and the other properties are unchecked.", "properties": {"barrier for holes": {"bar": "missed, with an error in a change of 0.63 eV, where 0.5 was allowed and predicting no change gives 1.03", "least_change_taken_as_resolved": "0.65 eV"}}, "failed": {"barrier for electrons": "an error in a change of 1.63 eV, against a bar of 0.50 and 1.60 for predicting no change"}}, "known_limit": "Against 12 measured cases on GaN and SiC, ten of this method's conduction edges were within about 0.8 eV, as often high as low. MgO's was about 3 eV too low, and that of an oxide of Al and Ti 1.5 eV too high. So a change in the barrier for electrons between insulators was no better than predicting none.", "caveats": ["By our own rule, a cell is partly crystallised if its cations' strongest Bragg peak is over half a perfect crystal's. Glassy ones have 0.15 to 0.4 of it, and some lie between.", "The hybrid's gaps of these glasses can miss those of real films by about 2 eV either way. Silica's is 9.9 eV against a measured 8.9 (Afanas'ev and Stesmans, 2000), and MgO's barriers on GaN are 2.3 eV for holes and 0.1 for electrons, against a measured 1.2 and 2.8 (Supardan and colleagues, 2019)."], "against_photoemission": "This very pair wasn't compared. In the check's HfO₂ on 4H-SiC, the insulator's conduction edge over the channel's valence edge is 0.23 eV above one group's measured value, and the barrier for holes is 0.57 eV above one group's measured value. This design may miss by another amount.", "quench_ps": 13.8, "partly_crystallised": false, "strongest_bragg_peak_of_the_cations": 0.373, "barriers_ev": {"electrons": 0.102, "holes": 2.829}, "r2scan_gap_at_one_k_point_ev": 2.627, "largest_force_left_ev_angstrom": 0.179, "structure_from_learned_potential": {"lattice_angstrom": [[9.228, 5.328, 0.0], [-9.228, 5.328, 0.0], [0.0, 0.0, 44.295]], "sites_fractional": [["Si", 0.9987, 0.501, 0.6209], ["Si", 0.1702, 0.8409, 0.619], ["Si", 0.9959, 0.9977, 0.6188], ["Si", 0.159, 0.328, 0.6197], ["Si", 0.3387, 0.6785, 0.6195], ["Si", 0.3327, 0.1709, 0.6195], ["Si", 0.4987, 0.5049, 0.6191], ["Si", 0.6678, 0.838, 0.6154], ["Si", 0.5012, 0.0067, 0.6183], ["Si", 0.6623, 0.3403, 0.6213], ["Si", 0.835, 0.6664, 0.6174], ["Si", 0.8326, 0.1714, 0.618], ["C", 0.167, 0.6708, 0.606], ["C", 0.3352, 0.0061, 0.6046], ["C", 0.1652, 0.1657, 0.6051], ["C", 0.3294, 0.5026, 0.6066], ["C", 0.5011, 0.8405, 0.6033], ["C", 0.4973, 0.3372, 0.6051], ["C", 0.6662, 0.6681, 0.604], ["C", 0.8348, 0.005, 0.6034], ["C", 0.6656, 0.1733, 0.6055], ["C", 0.8319, 0.498, 0.6048], ["C", 0.0018, 0.8357, 0.6043], ["C", 0.9998, 0.3365, 0.6045], ["Si", 0.1663, 0.667, 0.5627], ["Si", 0.3336, 0.0012, 0.5619], ["Si", 0.1665, 0.1664, 0.5622], ["Si", 0.3321, 0.5002, 0.5627], ["Si", 0.4997, 0.8347, 0.5613], ["Si", 0.4997, 0.334, 0.5623], ["Si", 0.6663, 0.6662, 0.5616], ["Si", 0.8341, 0.0013, 0.5613], ["Si", 0.6665, 0.1683, 0.5623], ["Si", 0.8329, 0.4987, 0.5623], ["Si", 0.0006, 0.8338, 0.5618], ["Si", 0.0001, 0.3342, 0.5621], ["C", 0.1667, 0.5, 0.5477], ["C", 0.3333, 0.8333, 0.5477], ["C", 0.1667, 1.0, 0.5477], ["C", 0.3333, 0.3333, 0.5477], ["C", 0.5, 0.6667, 0.5477], ["C", 0.5, 0.1667, 0.5477], ["C", 0.6667, 0.5, 0.5477], ["C", 0.8333, 0.8333, 0.5477], ["C", 0.6667, 1.0, 0.5477], ["C", 0.8333, 0.3333, 0.5477], ["C", 0.0, 0.6667, 0.5477], ["C", 0.0, 0.1667, 0.5477], ["Si", 0.1667, 0.5, 0.505], ["Si", 0.3333, 0.8333, 0.505], ["Si", 0.1667, 1.0, 0.505], ["Si", 0.3333, 0.3333, 0.505], ["Si", 0.5, 0.6667, 0.505], ["Si", 0.5, 0.1667, 0.505], ["Si", 0.6667, 0.5, 0.505], ["Si", 0.8333, 0.8333, 0.505], ["Si", 0.6667, 1.0, 0.505], ["Si", 0.8333, 0.3333, 0.505], ["Si", 0.0, 0.6667, 0.505], ["Si", 0.0, 0.1667, 0.505], ["C", 0.1667, 0.6667, 0.4907], ["C", 0.3333, 0.0, 0.4907], ["C", 0.1667, 0.1667, 0.4907], ["C", 0.3333, 0.5, 0.4907], ["C", 0.5, 0.8333, 0.4907], ["C", 0.5, 0.3333, 0.4907], ["C", 0.6667, 0.6667, 0.4907], ["C", 0.8333, 0.0, 0.4907], ["C", 0.6667, 0.1667, 0.4907], ["C", 0.8333, 0.5, 0.4907], ["C", 0.0, 0.8333, 0.4907], ["C", 0.0, 0.3333, 0.4907], ["Si", 0.1667, 0.6667, 0.4481], ["Si", 0.3333, 0.0, 0.4481], ["Si", 0.1667, 0.1667, 0.4481], ["Si", 0.3333, 0.5, 0.4481], ["Si", 0.5, 0.8333, 0.4481], ["Si", 0.5, 0.3333, 0.4481], ["Si", 0.6667, 0.6667, 0.4481], ["Si", 0.8333, 0.0, 0.4481], ["Si", 0.6667, 0.1667, 0.4481], ["Si", 0.8333, 0.5, 0.4481], ["Si", 0.0, 0.8333, 0.4481], ["Si", 0.0, 0.3333, 0.4481], ["C", 1.0, 0.5, 0.4341], ["C", 0.1667, 0.8333, 0.4341], ["C", 0.0, 0.0, 0.4341], ["C", 0.1667, 0.3333, 0.4341], ["C", 0.3333, 0.6667, 0.4341], ["C", 0.3333, 0.1667, 0.4341], ["C", 0.5, 0.5, 0.4341], ["C", 0.6667, 0.8333, 0.4341], ["C", 0.5, 1.0, 0.4341], ["C", 0.6667, 0.3333, 0.4341], ["C", 0.8333, 0.6667, 0.4341], ["C", 0.8333, 0.1667, 0.4341], ["Si", 1.0, 0.5, 0.3913], ["Si", 0.1667, 0.8333, 0.3913], ["Si", 0.0, 0.0, 0.3913], ["Si", 0.1667, 0.3333, 0.3913], ["Si", 0.3333, 0.6667, 0.3913], ["Si", 0.3333, 0.1667, 0.3913], ["Si", 0.5, 0.5, 0.3913], ["Si", 0.6667, 0.8333, 0.3913], ["Si", 0.5, 1.0, 0.3913], ["Si", 0.6667, 0.3333, 0.3913], ["Si", 0.8333, 0.6667, 0.3913], ["Si", 0.8333, 0.1667, 0.3913], ["C", 0.1667, 0.6667, 0.3771], ["C", 0.3333, 0.0, 0.3771], ["C", 0.1667, 0.1667, 0.3771], ["C", 0.3333, 0.5, 0.3771], ["C", 0.5, 0.8333, 0.3771], ["C", 0.5, 0.3333, 0.3771], ["C", 0.6667, 0.6667, 0.3771], ["C", 0.8333, 0.0, 0.3771], ["C", 0.6667, 0.1667, 0.3771], ["C", 0.8333, 0.5, 0.3771], ["C", 0.0, 0.8333, 0.3771], ["C", 0.0, 0.3333, 0.3771], ["H", 0.1667, 0.6667, 0.3529], ["H", 0.3333, 0.0, 0.3529], ["H", 0.1667, 0.1667, 0.3529], ["H", 0.3333, 0.5, 0.3529], ["H", 0.5, 0.8333, 0.3529], ["H", 0.5, 0.3333, 0.3529], ["H", 0.6667, 0.6667, 0.3529], ["H", 0.8333, 0.0, 0.3529], ["H", 0.6667, 0.1667, 0.3529], ["H", 0.8333, 0.5, 0.3529], ["H", 0.0, 0.8333, 0.3529], ["H", 0.0, 0.3333, 0.3529], ["Si", 0.0009, 0.5002, 0.9992], ["Si", 0.1655, 0.8349, 0.9982], ["Si", 0.9852, 0.9875, 0.9991], ["Si", 0.1675, 0.3353, 0.998], ["Si", 0.3306, 0.6664, 0.9991], ["Si", 0.3375, 0.1685, 0.9978], ["Si", 0.4962, 0.4992, 0.0018], ["Si", 0.6593, 0.8342, 0.0018], ["Si", 0.495, 0.0008, 0.0016], ["Si", 0.6718, 0.3328, 0.9992], ["Si", 0.8268, 0.6606, 0.0002], ["Si", 0.8308, 0.1653, 0.9994], ["C", 0.1652, 0.6677, 0.0129], ["C", 0.3291, 0.0002, 0.0142], ["C", 0.162, 0.1624, 0.0111], ["C", 0.3294, 0.4997, 0.0148], ["C", 0.4937, 0.8324, 0.0149], ["C", 0.5036, 0.3339, 0.0137], ["C", 0.6639, 0.6682, 0.0148], ["C", 0.8282, 0.9997, 0.0146], ["C", 0.6662, 0.1662, 0.0143], ["C", 0.8341, 0.4985, 0.014], ["C", 0.9964, 0.8285, 0.0135], ["C", 0.9989, 0.3318, 0.013], ["Si", 0.1664, 0.667, 0.0562], ["Si", 0.332, 0.0, 0.0566], ["Si", 0.1658, 0.1658, 0.0554], ["Si", 0.3321, 0.4998, 0.0569], ["Si", 0.4985, 0.8327, 0.0572], ["Si", 0.5008, 0.333, 0.0565], ["Si", 0.6664, 0.6671, 0.0571], ["Si", 0.8329, 0.0005, 0.057], ["Si", 0.6669, 0.167, 0.0569], ["Si", 0.8335, 0.4997, 0.0567], ["Si", 0.9999, 0.8326, 0.0564], ["Si", 1.0, 0.3329, 0.0562], ["C", 0.1667, 0.5, 0.0709], ["C", 0.3333, 0.8333, 0.0709], ["C", 0.1667, 1.0, 0.0709], ["C", 0.3333, 0.3333, 0.0709], ["C", 0.5, 0.6667, 0.0709], ["C", 0.5, 0.1667, 0.0709], ["C", 0.6667, 0.5, 0.0709], ["C", 0.8333, 0.8333, 0.0709], ["C", 0.6667, 1.0, 0.0709], ["C", 0.8333, 0.3333, 0.0709], ["C", 0.0, 0.6667, 0.0709], ["C", 0.0, 0.1667, 0.0709], ["Si", 0.1667, 0.5, 0.1137], ["Si", 0.3333, 0.8333, 0.1137], ["Si", 0.1667, 1.0, 0.1137], ["Si", 0.3333, 0.3333, 0.1137], ["Si", 0.5, 0.6667, 0.1137], ["Si", 0.5, 0.1667, 0.1137], ["Si", 0.6667, 0.5, 0.1137], ["Si", 0.8333, 0.8333, 0.1137], ["Si", 0.6667, 1.0, 0.1137], ["Si", 0.8333, 0.3333, 0.1137], ["Si", 0.0, 0.6667, 0.1137], ["Si", 0.0, 0.1667, 0.1137], ["C", 0.1667, 0.6667, 0.1279], ["C", 0.3333, 0.0, 0.1279], ["C", 0.1667, 0.1667, 0.1279], ["C", 0.3333, 0.5, 0.1279], ["C", 0.5, 0.8333, 0.1279], ["C", 0.5, 0.3333, 0.1279], ["C", 0.6667, 0.6667, 0.1279], ["C", 0.8333, 0.0, 0.1279], ["C", 0.6667, 0.1667, 0.1279], ["C", 0.8333, 0.5, 0.1279], ["C", 0.0, 0.8333, 0.1279], ["C", 0.0, 0.3333, 0.1279], ["Si", 0.1667, 0.6667, 0.1705], ["Si", 0.3333, 0.0, 0.1705], ["Si", 0.1667, 0.1667, 0.1705], ["Si", 0.3333, 0.5, 0.1705], ["Si", 0.5, 0.8333, 0.1705], ["Si", 0.5, 0.3333, 0.1705], ["Si", 0.6667, 0.6667, 0.1705], ["Si", 0.8333, 0.0, 0.1705], ["Si", 0.6667, 0.1667, 0.1705], ["Si", 0.8333, 0.5, 0.1705], ["Si", 0.0, 0.8333, 0.1705], ["Si", 0.0, 0.3333, 0.1705], ["C", 1.0, 0.5, 0.1846], ["C", 0.1667, 0.8333, 0.1846], ["C", 0.0, 0.0, 0.1846], ["C", 0.1667, 0.3333, 0.1846], ["C", 0.3333, 0.6667, 0.1846], ["C", 0.3333, 0.1667, 0.1846], ["C", 0.5, 0.5, 0.1846], ["C", 0.6667, 0.8333, 0.1846], ["C", 0.5, 1.0, 0.1846], ["C", 0.6667, 0.3333, 0.1846], ["C", 0.8333, 0.6667, 0.1846], ["C", 0.8333, 0.1667, 0.1846], ["Si", 1.0, 0.5, 0.2274], ["Si", 0.1667, 0.8333, 0.2274], ["Si", 0.0, 0.0, 0.2274], ["Si", 0.1667, 0.3333, 0.2274], ["Si", 0.3333, 0.6667, 0.2274], ["Si", 0.3333, 0.1667, 0.2274], ["Si", 0.5, 0.5, 0.2274], ["Si", 0.6667, 0.8333, 0.2274], ["Si", 0.5, 1.0, 0.2274], ["Si", 0.6667, 0.3333, 0.2274], ["Si", 0.8333, 0.6667, 0.2274], ["Si", 0.8333, 0.1667, 0.2274], ["C", 0.1667, 0.6667, 0.2416], ["C", 0.3333, 0.0, 0.2416], ["C", 0.1667, 0.1667, 0.2416], ["C", 0.3333, 0.5, 0.2416], ["C", 0.5, 0.8333, 0.2416], ["C", 0.5, 0.3333, 0.2416], ["C", 0.6667, 0.6667, 0.2416], ["C", 0.8333, 0.0, 0.2416], ["C", 0.6667, 0.1667, 0.2416], ["C", 0.8333, 0.5, 0.2416], ["C", 0.0, 0.8333, 0.2416], ["C", 0.0, 0.3333, 0.2416], ["H", 0.1667, 0.6667, 0.2658], ["H", 0.3333, 0.0, 0.2658], ["H", 0.1667, 0.1667, 0.2658], ["H", 0.3333, 0.5, 0.2658], ["H", 0.5, 0.8333, 0.2658], ["H", 0.5, 0.3333, 0.2658], ["H", 0.6667, 0.6667, 0.2658], ["H", 0.8333, 0.0, 0.2658], ["H", 0.6667, 0.1667, 0.2658], ["H", 0.8333, 0.5, 0.2658], ["H", 0.0, 0.8333, 0.2658], ["H", 0.0, 0.3333, 0.2658], ["Sr", 0.2103, 0.5111, 0.687], ["O", 0.4278, 0.9111, 0.7138], ["Hf", 0.0591, 0.9591, 0.7462], ["O", 0.9096, 0.7794, 0.9073], ["O", 0.2617, 0.2723, 0.8404], ["Hf", 0.8484, 0.0783, 0.8741], ["Hf", 0.3259, 0.1176, 0.857], ["O", 0.7151, 0.1581, 0.9058], ["O", 0.6429, 0.3447, 0.6584], ["O", 0.1322, 0.6255, 0.7246], ["Hf", 0.4757, 0.5682, 0.7452], ["Sr", 0.1447, 0.1152, 0.9348], ["O", 0.0062, 0.2965, 0.7149], ["O", 0.8203, 0.1635, 0.961], ["Hf", 0.7677, 0.7722, 0.9367], ["Hf", 0.9629, 0.1311, 0.6831], ["O", 0.8436, 0.6619, 0.6531], ["O", 0.5732, 0.6305, 0.9168], ["O", 0.2219, 0.1594, 0.7722], ["O", 0.6398, 0.6654, 0.7714], ["O", 0.3153, 0.9242, 0.8443], ["Hf", 0.1397, 0.2799, 0.7459], ["Hf", 0.8461, 0.2702, 0.7983], ["Hf", 0.4723, 0.3591, 0.6885], ["O", 0.0033, 0.7035, 0.8468], ["O", 0.4992, 0.0103, 0.6569], ["Hf", 0.1507, 0.8207, 0.8132], ["O", 0.9422, 0.9507, 0.9633], ["O", 0.7651, 0.3519, 0.7701], ["O", 0.3318, 0.665, 0.9617], ["Sr", 0.8179, 0.6006, 0.7656], ["O", 0.7492, 0.0045, 0.703], ["Hf", 0.6636, 0.2401, 0.8673], ["Hf", 0.9843, 0.8769, 0.8701], ["O", 0.4874, 0.2227, 0.8858], ["O", 0.9399, 0.1717, 0.8315], ["O", 0.8158, 0.8874, 0.8548], ["O", 0.3022, 0.5564, 0.8926], ["O", 0.3657, 0.7112, 0.656], ["Sr", 0.0148, 0.6969, 0.6892], ["O", 0.0258, 0.8283, 0.7819], ["O", 0.0563, 0.3435, 0.7837], ["O", 0.8954, 0.794, 0.7272], ["Hf", 0.2756, 0.7868, 0.7469], ["O", 0.3395, 0.1727, 0.6579], ["O", 0.6508, 0.8439, 0.9644], ["O", 0.1915, 0.8663, 0.6562], ["O", 0.4251, 0.7482, 0.8225], ["O", 0.2017, 0.9209, 0.7226], ["Hf", 0.188, 0.3568, 0.8752], ["O", 0.323, 0.3847, 0.7169], ["O", 0.4781, 0.1936, 0.7105], ["O", 0.3932, 0.7025, 0.7624], ["O", 0.1476, 0.4932, 0.8418], ["Sr", 0.7052, 0.9121, 0.7566], ["O", 0.5099, 0.1772, 0.8295], ["Hf", 0.9978, 0.5212, 0.8679], ["O", 0.8338, 0.1741, 0.6548], ["Sr", 0.5347, 0.7477, 0.8733], ["O", 0.9978, 0.4886, 0.962], ["O", 0.6494, 0.0451, 0.8534], ["O", 0.497, 0.5042, 0.6565], ["O", 0.3029, 0.3327, 0.9077], ["O", 0.2066, 0.9716, 0.893], ["O", 0.0925, 0.1115, 0.715], ["Sr", 0.5487, 0.3761, 0.9289], ["Sr", 0.7281, 0.7192, 0.6876], ["O", 0.9904, 0.325, 0.8913], ["O", 0.046, 0.1005, 0.8822], ["O", 0.1341, 0.2978, 0.6564], ["O", 0.1819, 0.3523, 0.9609], ["Hf", 0.3418, 0.0139, 0.6867], ["O", 0.6074, 0.4937, 0.7203], ["O", 0.1727, 0.8421, 0.9609], ["O", 0.4855, 0.4989, 0.9656], ["O", 0.146, 0.6571, 0.7887], ["O", 0.9802, 0.9898, 0.6557], ["O", 0.7003, 0.333, 0.9616], ["O", 0.4432, 0.8742, 0.9097], ["Hf", 0.0903, 0.1463, 0.8094], ["O", 0.8008, 0.6429, 0.9639], ["O", 0.0015, 0.4993, 0.6578], ["O", 0.1208, 0.9946, 0.831], ["Hf", 0.2427, 0.8331, 0.9199], ["O", 0.514, 0.7064, 0.7103], ["Sr", 0.4831, 0.2039, 0.7682], ["Hf", 0.3542, 0.5225, 0.9352], ["Hf", 0.6208, 0.9844, 0.9354], ["O", 0.6664, 0.0721, 0.79], ["O", 0.9594, 0.0671, 0.7702], ["Hf", 0.2613, 0.5661, 0.801], ["O", 0.317, 0.4408, 0.7754], ["O", 0.8287, 0.3657, 0.837], ["O", 0.3568, 0.1783, 0.9618], ["O", 0.3448, 0.9414, 0.7845], ["O", 0.4963, 0.0046, 0.9651], ["O", 0.7507, 0.9334, 0.9091], ["O", 0.8044, 0.4242, 0.8947], ["Hf", 0.8594, 0.3438, 0.9342], ["Hf", 0.4955, 0.9637, 0.819], ["O", 0.6655, 0.8433, 0.6518], ["Sr", 0.7682, 0.2835, 0.6958], ["Hf", 0.546, 0.8693, 0.6831], ["O", 0.1062, 0.6518, 0.9011]]}, "structure_after_r2scan": {"lattice_angstrom": [[9.228, 5.328, 0.0], [-9.228, 5.328, 0.0], [0.0, 0.0, 44.295]], "sites_fractional": [["Si", 0.0007, 0.4986, 0.6207], ["Si", 0.171, 0.8383, 0.6189], ["Si", 0.9974, 0.9954, 0.6184], ["Si", 0.1599, 0.3248, 0.6192], ["Si", 0.3406, 0.677, 0.6193], ["Si", 0.3343, 0.1682, 0.6193], ["Si", 0.5004, 0.5032, 0.6189], ["Si", 0.6696, 0.8361, 0.6156], ["Si", 0.5029, 0.0036, 0.6182], ["Si", 0.6654, 0.338, 0.6204], ["Si", 0.8377, 0.6644, 0.6176], ["Si", 0.8336, 0.1689, 0.6178], ["C", 0.1684, 0.6689, 0.606], ["C", 0.3367, 0.0038, 0.6047], ["C", 0.1668, 0.1634, 0.6049], ["C", 0.3306, 0.5006, 0.6067], ["C", 0.5031, 0.8385, 0.6032], ["C", 0.4991, 0.3354, 0.6051], ["C", 0.6685, 0.6668, 0.6042], ["C", 0.8358, 0.0031, 0.6034], ["C", 0.6669, 0.1709, 0.6054], ["C", 0.834, 0.4967, 0.6046], ["C", 0.0028, 0.8337, 0.6042], ["C", 0.0005, 0.3341, 0.6044], ["Si", 0.1665, 0.6666, 0.5626], ["Si", 0.3339, 0.0008, 0.5619], ["Si", 0.1667, 0.1659, 0.5621], ["Si", 0.3322, 0.4999, 0.5627], ["Si", 0.5, 0.8344, 0.5612], ["Si", 0.4999, 0.3336, 0.5622], ["Si", 0.6669, 0.666, 0.5617], ["Si", 0.8342, 0.0009, 0.5614], ["Si", 0.6667, 0.1678, 0.5622], ["Si", 0.8333, 0.4985, 0.5622], ["Si", 0.0007, 0.8334, 0.5618], ["Si", 0.0001, 0.3338, 0.562], ["C", 0.1667, 0.5, 0.5477], ["C", 0.3333, 0.8333, 0.5477], ["C", 0.1667, 1.0, 0.5477], ["C", 0.3333, 0.3333, 0.5477], ["C", 0.5, 0.6667, 0.5477], ["C", 0.5, 0.1667, 0.5477], ["C", 0.6667, 0.5, 0.5477], ["C", 0.8333, 0.8333, 0.5477], ["C", 0.6667, 1.0, 0.5477], ["C", 0.8333, 0.3333, 0.5477], ["C", 0.0, 0.6667, 0.5477], ["C", 0.0, 0.1667, 0.5477], ["Si", 0.1667, 0.5, 0.505], ["Si", 0.3333, 0.8333, 0.505], ["Si", 0.1667, 1.0, 0.505], ["Si", 0.3333, 0.3333, 0.505], ["Si", 0.5, 0.6667, 0.505], ["Si", 0.5, 0.1667, 0.505], ["Si", 0.6667, 0.5, 0.505], ["Si", 0.8333, 0.8333, 0.505], ["Si", 0.6667, 1.0, 0.505], ["Si", 0.8333, 0.3333, 0.505], ["Si", 0.0, 0.6667, 0.505], ["Si", 0.0, 0.1667, 0.505], ["C", 0.1667, 0.6667, 0.4907], ["C", 0.3333, 0.0, 0.4907], ["C", 0.1667, 0.1667, 0.4907], ["C", 0.3333, 0.5, 0.4907], ["C", 0.5, 0.8333, 0.4907], ["C", 0.5, 0.3333, 0.4907], ["C", 0.6667, 0.6667, 0.4907], ["C", 0.8333, 0.0, 0.4907], ["C", 0.6667, 0.1667, 0.4907], ["C", 0.8333, 0.5, 0.4907], ["C", 0.0, 0.8333, 0.4907], ["C", 0.0, 0.3333, 0.4907], ["Si", 0.1667, 0.6667, 0.4481], ["Si", 0.3333, 0.0, 0.4481], ["Si", 0.1667, 0.1667, 0.4481], ["Si", 0.3333, 0.5, 0.4481], ["Si", 0.5, 0.8333, 0.4481], ["Si", 0.5, 0.3333, 0.4481], ["Si", 0.6667, 0.6667, 0.4481], ["Si", 0.8333, 0.0, 0.4481], ["Si", 0.6667, 0.1667, 0.4481], ["Si", 0.8333, 0.5, 0.4481], ["Si", 0.0, 0.8333, 0.4481], ["Si", 0.0, 0.3333, 0.4481], ["C", 1.0, 0.5, 0.4341], ["C", 0.1667, 0.8333, 0.4341], ["C", 0.0, 0.0, 0.4341], ["C", 0.1667, 0.3333, 0.4341], ["C", 0.3333, 0.6667, 0.4341], ["C", 0.3333, 0.1667, 0.4341], ["C", 0.5, 0.5, 0.4341], ["C", 0.6667, 0.8333, 0.4341], ["C", 0.5, 1.0, 0.4341], ["C", 0.6667, 0.3333, 0.4341], ["C", 0.8333, 0.6667, 0.4341], ["C", 0.8333, 0.1667, 0.4341], ["Si", 1.0, 0.5, 0.3913], ["Si", 0.1667, 0.8333, 0.3913], ["Si", 0.0, 0.0, 0.3913], ["Si", 0.1667, 0.3333, 0.3913], ["Si", 0.3333, 0.6667, 0.3913], ["Si", 0.3333, 0.1667, 0.3913], ["Si", 0.5, 0.5, 0.3913], ["Si", 0.6667, 0.8333, 0.3913], ["Si", 0.5, 1.0, 0.3913], ["Si", 0.6667, 0.3333, 0.3913], ["Si", 0.8333, 0.6667, 0.3913], ["Si", 0.8333, 0.1667, 0.3913], ["C", 0.1667, 0.6667, 0.3771], ["C", 0.3333, 0.0, 0.3771], ["C", 0.1667, 0.1667, 0.3771], ["C", 0.3333, 0.5, 0.3771], ["C", 0.5, 0.8333, 0.3771], ["C", 0.5, 0.3333, 0.3771], ["C", 0.6667, 0.6667, 0.3771], ["C", 0.8333, 0.0, 0.3771], ["C", 0.6667, 0.1667, 0.3771], ["C", 0.8333, 0.5, 0.3771], ["C", 0.0, 0.8333, 0.3771], ["C", 0.0, 0.3333, 0.3771], ["H", 0.1667, 0.6667, 0.3529], ["H", 0.3333, 0.0, 0.3529], ["H", 0.1667, 0.1667, 0.3529], ["H", 0.3333, 0.5, 0.3529], ["H", 0.5, 0.8333, 0.3529], ["H", 0.5, 0.3333, 0.3529], ["H", 0.6667, 0.6667, 0.3529], ["H", 0.8333, 0.0, 0.3529], ["H", 0.6667, 0.1667, 0.3529], ["H", 0.8333, 0.5, 0.3529], ["H", 0.0, 0.8333, 0.3529], ["H", 0.0, 0.3333, 0.3529], ["Si", 0.0019, 0.5003, 0.0001], ["Si", 0.1665, 0.8343, 0.9986], ["Si", 0.9874, 0.9883, 0.9994], ["Si", 0.1675, 0.3338, 0.998], ["Si", 0.3308, 0.6657, 0.9989], ["Si", 0.3394, 0.168, 0.9984], ["Si", 0.4969, 0.4984, 0.0018], ["Si", 0.6615, 0.8329, 0.0018], ["Si", 0.4955, 0.9988, 0.0012], ["Si", 0.6723, 0.3329, 0.0002], ["Si", 0.8284, 0.6605, 0.0008], ["Si", 0.832, 0.1648, 0.0002], ["C", 0.1666, 0.6677, 0.0132], ["C", 0.3308, 0.9994, 0.0143], ["C", 0.1635, 0.1623, 0.0111], ["C", 0.3301, 0.4993, 0.0144], ["C", 0.4951, 0.8313, 0.0145], ["C", 0.5043, 0.3341, 0.014], ["C", 0.6645, 0.6668, 0.0148], ["C", 0.8296, 0.9991, 0.0147], ["C", 0.6658, 0.1647, 0.0143], ["C", 0.835, 0.4985, 0.0146], ["C", 0.9977, 0.8287, 0.0137], ["C", 1.0, 0.3316, 0.0133], ["Si", 0.1668, 0.6671, 0.0564], ["Si", 0.3324, 0.9998, 0.0566], ["Si", 0.1659, 0.1656, 0.0555], ["Si", 0.3321, 0.5, 0.0568], ["Si", 0.4985, 0.8323, 0.057], ["Si", 0.5011, 0.3331, 0.0567], ["Si", 0.6663, 0.6669, 0.0572], ["Si", 0.8329, 0.0003, 0.0571], ["Si", 0.6666, 0.1665, 0.0569], ["Si", 0.8337, 0.4997, 0.057], ["Si", 0.0001, 0.8325, 0.0565], ["Si", 0.0003, 0.3328, 0.0564], ["C", 0.1667, 0.5, 0.0709], ["C", 0.3333, 0.8333, 0.0709], ["C", 0.1667, 1.0, 0.0709], ["C", 0.3333, 0.3333, 0.0709], ["C", 0.5, 0.6667, 0.0709], ["C", 0.5, 0.1667, 0.0709], ["C", 0.6667, 0.5, 0.0709], ["C", 0.8333, 0.8333, 0.0709], ["C", 0.6667, 1.0, 0.0709], ["C", 0.8333, 0.3333, 0.0709], ["C", 0.0, 0.6667, 0.0709], ["C", 0.0, 0.1667, 0.0709], ["Si", 0.1667, 0.5, 0.1137], ["Si", 0.3333, 0.8333, 0.1137], ["Si", 0.1667, 1.0, 0.1137], ["Si", 0.3333, 0.3333, 0.1137], ["Si", 0.5, 0.6667, 0.1137], ["Si", 0.5, 0.1667, 0.1137], ["Si", 0.6667, 0.5, 0.1137], ["Si", 0.8333, 0.8333, 0.1137], ["Si", 0.6667, 1.0, 0.1137], ["Si", 0.8333, 0.3333, 0.1137], ["Si", 0.0, 0.6667, 0.1137], ["Si", 0.0, 0.1667, 0.1137], ["C", 0.1667, 0.6667, 0.1279], ["C", 0.3333, 0.0, 0.1279], ["C", 0.1667, 0.1667, 0.1279], ["C", 0.3333, 0.5, 0.1279], ["C", 0.5, 0.8333, 0.1279], ["C", 0.5, 0.3333, 0.1279], ["C", 0.6667, 0.6667, 0.1279], ["C", 0.8333, 0.0, 0.1279], ["C", 0.6667, 0.1667, 0.1279], ["C", 0.8333, 0.5, 0.1279], ["C", 0.0, 0.8333, 0.1279], ["C", 0.0, 0.3333, 0.1279], ["Si", 0.1667, 0.6667, 0.1705], ["Si", 0.3333, 0.0, 0.1705], ["Si", 0.1667, 0.1667, 0.1705], ["Si", 0.3333, 0.5, 0.1705], ["Si", 0.5, 0.8333, 0.1705], ["Si", 0.5, 0.3333, 0.1705], ["Si", 0.6667, 0.6667, 0.1705], ["Si", 0.8333, 0.0, 0.1705], ["Si", 0.6667, 0.1667, 0.1705], ["Si", 0.8333, 0.5, 0.1705], ["Si", 0.0, 0.8333, 0.1705], ["Si", 0.0, 0.3333, 0.1705], ["C", 1.0, 0.5, 0.1846], ["C", 0.1667, 0.8333, 0.1846], ["C", 0.0, 0.0, 0.1846], ["C", 0.1667, 0.3333, 0.1846], ["C", 0.3333, 0.6667, 0.1846], ["C", 0.3333, 0.1667, 0.1846], ["C", 0.5, 0.5, 0.1846], ["C", 0.6667, 0.8333, 0.1846], ["C", 0.5, 1.0, 0.1846], ["C", 0.6667, 0.3333, 0.1846], ["C", 0.8333, 0.6667, 0.1846], ["C", 0.8333, 0.1667, 0.1846], ["Si", 1.0, 0.5, 0.2274], ["Si", 0.1667, 0.8333, 0.2274], ["Si", 0.0, 0.0, 0.2274], ["Si", 0.1667, 0.3333, 0.2274], ["Si", 0.3333, 0.6667, 0.2274], ["Si", 0.3333, 0.1667, 0.2274], ["Si", 0.5, 0.5, 0.2274], ["Si", 0.6667, 0.8333, 0.2274], ["Si", 0.5, 1.0, 0.2274], ["Si", 0.6667, 0.3333, 0.2274], ["Si", 0.8333, 0.6667, 0.2274], ["Si", 0.8333, 0.1667, 0.2274], ["C", 0.1667, 0.6667, 0.2416], ["C", 0.3333, 0.0, 0.2416], ["C", 0.1667, 0.1667, 0.2416], ["C", 0.3333, 0.5, 0.2416], ["C", 0.5, 0.8333, 0.2416], ["C", 0.5, 0.3333, 0.2416], ["C", 0.6667, 0.6667, 0.2416], ["C", 0.8333, 0.0, 0.2416], ["C", 0.6667, 0.1667, 0.2416], ["C", 0.8333, 0.5, 0.2416], ["C", 0.0, 0.8333, 0.2416], ["C", 0.0, 0.3333, 0.2416], ["H", 0.1667, 0.6667, 0.2658], ["H", 0.3333, 0.0, 0.2658], ["H", 0.1667, 0.1667, 0.2658], ["H", 0.3333, 0.5, 0.2658], ["H", 0.5, 0.8333, 0.2658], ["H", 0.5, 0.3333, 0.2658], ["H", 0.6667, 0.6667, 0.2658], ["H", 0.8333, 0.0, 0.2658], ["H", 0.6667, 0.1667, 0.2658], ["H", 0.8333, 0.5, 0.2658], ["H", 0.0, 0.8333, 0.2658], ["H", 0.0, 0.3333, 0.2658], ["Sr", 0.2202, 0.5071, 0.6852], ["O", 0.4247, 0.8982, 0.7138], ["Hf", 0.0597, 0.9378, 0.7473], ["O", 0.9301, 0.787, 0.9089], ["O", 0.2782, 0.2535, 0.84], ["Hf", 0.8699, 0.0668, 0.8726], ["Hf", 0.3437, 0.1074, 0.8564], ["O", 0.7131, 0.1635, 0.9086], ["O", 0.6492, 0.3413, 0.6579], ["O", 0.139, 0.6123, 0.7253], ["Hf", 0.4804, 0.5573, 0.7429], ["Sr", 0.1532, 0.0956, 0.9342], ["O", 0.0196, 0.2971, 0.7123], ["O", 0.8237, 0.1638, 0.9619], ["Hf", 0.7779, 0.7732, 0.9368], ["Hf", 0.9626, 0.1259, 0.682], ["O", 0.8502, 0.6572, 0.6533], ["O", 0.5854, 0.6268, 0.9172], ["O", 0.2171, 0.1467, 0.7691], ["O", 0.6293, 0.634, 0.7731], ["O", 0.3378, 0.91, 0.8449], ["Hf", 0.1534, 0.2746, 0.7418], ["Hf", 0.8582, 0.2615, 0.7977], ["Hf", 0.4915, 0.3557, 0.686], ["O", 0.024, 0.6913, 0.8467], ["O", 0.5029, 0.0054, 0.6567], ["Hf", 0.1747, 0.8102, 0.8141], ["O", 0.9472, 0.9534, 0.9635], ["O", 0.7775, 0.3429, 0.7691], ["O", 0.3287, 0.6628, 0.961], ["Sr", 0.8215, 0.5889, 0.7668], ["O", 0.7518, 0.0004, 0.704], ["Hf", 0.6854, 0.2431, 0.8682], ["Hf", 0.0055, 0.863, 0.8702], ["O", 0.5058, 0.2316, 0.8837], ["O", 0.9554, 0.166, 0.8315], ["O", 0.836, 0.8755, 0.8555], ["O", 0.3117, 0.5443, 0.8916], ["O", 0.369, 0.7099, 0.6558], ["Sr", 0.0218, 0.6878, 0.6893], ["O", 0.0871, 0.7955, 0.7732], ["O", 0.0251, 0.2561, 0.7777], ["O", 0.8928, 0.775, 0.7287], ["Hf", 0.2714, 0.7763, 0.7482], ["O", 0.3433, 0.1692, 0.6577], ["O", 0.6561, 0.8406, 0.9643], ["O", 0.1922, 0.8613, 0.656], ["O", 0.4757, 0.7565, 0.8228], ["O", 0.2049, 0.9131, 0.7207], ["Hf", 0.2047, 0.3406, 0.8737], ["O", 0.334, 0.3773, 0.7143], ["O", 0.4859, 0.1869, 0.7099], ["O", 0.4114, 0.7039, 0.7617], ["O", 0.1784, 0.4804, 0.8399], ["Sr", 0.7103, 0.8914, 0.7583], ["O", 0.5282, 0.1693, 0.8291], ["Hf", 0.0244, 0.5085, 0.8679], ["O", 0.8324, 0.1685, 0.6549], ["Sr", 0.5488, 0.7447, 0.8752], ["O", 0.0009, 0.4917, 0.963], ["O", 0.6731, 0.0483, 0.8548], ["O", 0.5011, 0.5025, 0.6562], ["O", 0.3087, 0.3236, 0.9094], ["O", 0.2276, 0.96, 0.8933], ["O", 0.0669, 0.0866, 0.7175], ["Sr", 0.5481, 0.3697, 0.9291], ["Sr", 0.7399, 0.7229, 0.687], ["O", 0.004, 0.3087, 0.8879], ["O", 0.0673, 0.0881, 0.8809], ["O", 0.1344, 0.2915, 0.6558], ["O", 0.1806, 0.3488, 0.9608], ["Hf", 0.3458, 0.007, 0.686], ["O", 0.6188, 0.4886, 0.719], ["O", 0.1744, 0.8412, 0.9612], ["O", 0.4843, 0.4948, 0.9655], ["O", 0.1777, 0.6407, 0.793], ["O", 0.9827, 0.9853, 0.6555], ["O", 0.7025, 0.3348, 0.9625], ["O", 0.4564, 0.8658, 0.9101], ["Hf", 0.0884, 0.1232, 0.8072], ["O", 0.8044, 0.6429, 0.9643], ["O", 0.0046, 0.4934, 0.6575], ["O", 0.1388, 0.9765, 0.8292], ["Hf", 0.2571, 0.8202, 0.9224], ["O", 0.5237, 0.7008, 0.7096], ["Sr", 0.4927, 0.1908, 0.7665], ["Hf", 0.3515, 0.5136, 0.9355], ["Hf", 0.6316, 0.9858, 0.9359], ["O", 0.6879, 0.0668, 0.7901], ["O", 0.9429, 0.9608, 0.7821], ["Hf", 0.316, 0.5806, 0.8026], ["O", 0.3116, 0.4327, 0.7728], ["O", 0.8505, 0.3644, 0.8369], ["O", 0.3627, 0.1777, 0.9625], ["O", 0.3716, 0.9375, 0.7858], ["O", 0.4953, 0.9965, 0.9644], ["O", 0.7628, 0.9363, 0.9093], ["O", 0.831, 0.4268, 0.8943], ["Hf", 0.8597, 0.3448, 0.9363], ["Hf", 0.5217, 0.9661, 0.8198], ["O", 0.6692, 0.8423, 0.652], ["Sr", 0.7812, 0.2868, 0.6961], ["Hf", 0.5498, 0.8665, 0.6836], ["O", 0.1231, 0.6434, 0.9017]]}, "definitions": "The barrier for holes is the channel's valence edge less the insulator's, and that for electrons is the insulator's conduction edge less the channel's. By our own rule, the glass's valence edge passes over one filled level for every 20 anions, which in oxides usually puts it 0.2 to 0.7 eV under the highest, and with nitrogen can put it further. Its conduction edge passes over up to as many empty levels that are spread over fewer than ten atoms.", "run_times": ["r²SCAN and HSE06 on the channel's crystal (8 atoms): 8 s on 16 vCPUs (Intel Xeon).", "melt, quench and vibrations of the glass with PET-MAD, 6 runs (100 atoms): 2,120 to 2,501 s each on 4 vCPUs (AMD EPYC).", "r²SCAN relaxation of the glass in the DFT code, 6 runs (100 atoms): 233 to 700 s each on 16 vCPUs (AMD EPYC, Intel Xeon).", "levels of the glass in the DFT code, once with HSE06 and twice with dielectric-dependent PBE0, 6 runs (100 atoms): 541 to 2,048 s each on 16 vCPUs (AMD EPYC, Intel Xeon).", "melt and quench of the insulator on the channel with PET-MAD, 10 runs (272 atoms): 877 to 4,091 s each on 16 vCPUs (AMD EPYC).", "r²SCAN relaxation of the stack in the DFT code, 10 runs (368 atoms): 272 to 892 s each on 16 vCPUs (AMD EPYC, Intel Xeon)."]}